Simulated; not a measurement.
{"formula": "GaSiSe", "space_group": "R-3m", "property": "orbital make-up of the electronic states", "method": {"name": "r²SCAN+rVV10, with Löwdin's projections of the states", "program": "our DFT code", "known_error": "In our tests on 61 crystals, our DFT code and VASP agreed within 0.05 eV on a centre and 1 point on a share nine times in ten, but another choice of orbitals often changes a share by 10 to 60% of itself, and typically moves a centre by 0.1 eV, or by 0.3 for an early metal's d and 0.7 for a metal's p."}, "notes": ["Our DFT code projects the states on free atoms' orbitals, made orthogonal by Löwdin's method, and our own script averages over energy, so counts and shares are approximate.", "A shell's centre is the mean energy of the middle 80% of its filled states, over all its element's atoms, and its marks are the means around their 10% and 90% points. Its count includes its share of the bonds, so a formally empty shell has one too.", "Energies are from the valence-band top, and states are counted down to −17 eV. A shell may have gaps between its marks, so its centre is a mean and needn't be a level. Weight in a distant band can pull a mark far out, and the centre too.", "The shares of the highest filled and the lowest empty state are means over any states that are degenerate with them. Those within 0.3 eV can differ, since a flatter band nearby can outweigh that state.", "The rest of the states lies in shells that aren't named, such as most elements' outer s, or in no orbital, as between the atoms.", "These states are calculated without spin–orbit coupling, which would split Se 4p.", "The remaining notes are on the crystal's structure and ground state.", "The gap in r²SCAN+rVV10 is typically 20 to 30% too narrow, by our tests."], "values": {"filled_shells": {"Ga 4s": {"electrons_per_atom": 1.1, "centre_eV": -7.21, "lower_mark_eV": -12.8, "upper_mark_eV": -3.6}, "Ga 4p": {"electrons_per_atom": 1.8, "centre_eV": null, "lower_mark_eV": null, "upper_mark_eV": -2.1}, "Si 3p": {"electrons_per_atom": 2.9, "centre_eV": -3.6, "lower_mark_eV": null, "upper_mark_eV": -1.3}, "Se 4p": {"electrons_per_atom": 4.4, "centre_eV": -3.46, "lower_mark_eV": -6.6, "upper_mark_eV": -1.8}}, "shares_within_0.3_eV_of_the_valence_band_top_percent": {"Se 4p": 51, "Si 3p": 29, "Ga 4p": 10, "Ga 4s": 6, "the rest": 4}, "shares_within_0.3_eV_of_the_conduction_band_bottom_percent": {"Ga 4s": 28, "Ga 4p": 23, "Se 4p": 18, "Si 3p": 12, "the rest": 20}, "shares_of_the_highest_filled_state_percent": {"Se 4p": 55, "Si 3p": 27, "Ga 4p": 9, "Ga 4s": 6, "the rest": 3}, "shares_of_the_lowest_empty_state_percent": {"Ga 4s": 47, "Ga 4p": 15, "Se 4p": 10, "Si 3p": 5, "the rest": 23}}, "structure": {"cell": {"a": 3.801, "c": 33.32}, "sites": [["Ga", "6c", 0, 0, 0.2503], ["Si", "6c", 0, 0, 0.1785], ["Se", "6c", 0, 0, 0.3825]], "relaxed_in": "r²SCAN+rVV10", "starting_structure": "a calculated one, made by putting other elements into a structure from the Materials Project or the Crystallography Open Database and relaxing it with the learned potential PET-OMat"}, "ground_state": {"method": "r²SCAN+rVV10", "program": "our DFT code", "energy_above_hull_meV_per_atom": 4, "magnetic_order": "none"}, "notes_on_the_results": {"notes": ["Part of Ga 4p lies far down, among the s bands, which pull its lower mark down to −13.7 eV, and can pull its centre too, which comes out at −5.43 eV, so neither is given as a value.", "Part of Si 3p lies far down, among the s bands, which pull its lower mark down to −8.2 eV, so that isn't given as a value."]}, "run_times": {"this_property": ["Our DFT code, r²SCAN+rVV10 single point with density of states (6 atoms, 8×8×8 k-mesh, 17×17×17 k-mesh for the density of states): 16 s on 16 vCPUs (AMD EPYC)."]}}